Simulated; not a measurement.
{"title": "First ligand exchange, on Ge(100)-(2×1), with one OH and one H on each dimer, and every OH on the same side of the row: Ta(NMe₂)₅ binds at O–H and loses NMe₂ as HNMe₂", "sort": "first ligand exchange", "process": "Steps of this sort occur in a precursor's half-cycle of atomic layer deposition. These molecules and this surface are one of many combinations that were calculated for comparison, and need not be a working process.", "equation": "O–H* + Ta(NMe₂)₅ → O–Ta(NMe₂)₄* + HNMe₂", "notation": "A star marks what is bound to the surface. NMe₂ is dimethylamido.", "surface": "Ge(100)-(2×1), with one OH and one H on each dimer, and every OH on the same side of the row", "molecules": ["Ta(NMe₂)₅, pentakis(dimethylamido)tantalum (PDMAT)", "HNMe₂, dimethylamine"], "series": [{"series": "on several surfaces: Ta(NMe₂)₅ binds at X–H and loses NMe₂ as HNMe₂", "what_changes": "the surface", "here": "Ge(100)-(2×1), with one OH and one H on each dimer, and every OH on the same side of the row"}], "method": {"slab": "The slab was cut from the bulk crystal, with 7 atomic layers and an H-capped back. The lowest 2 layers and their H are held. The best arrangements from annealing with the learned potential PET-MAD-S were at most 0.01 eV lower in DFT. The cell has r²SCAN+rVV10's own lattice constants. For this record DFT relaxed all but the 32 held atoms of the slab's 84 (Ge₅₆H₂₄O₄), in a periodic cell of 11.31 by 11.31 Å at 90° (1.28 nm²) that is 30 Å high.", "dft": "Plane-wave PAW DFT in our DFT code, with a cutoff of 540 eV (around which the plane waves fade out), a 2×2 mesh of k-points shifted from Γ by 0.5 and 0.5 of a step, Gaussian smearing of 0.01 eV and a dipole correction. Each gas is one molecule in a box, at the same cutoff. Structures were converged on r²SCAN+rVV10's own forces, to 0.03 eV/Å unless a doubt says otherwise, by our optimiser, in which a learned potential only chooses the next point. Each energy is then a single point with a search for lower electronic states, magnetic ones included. The values in HSE06-D3(BJ), rev-vdW-DF2 and RPBE are such single points on r²SCAN+rVV10's structures, and not those methods' own minima or saddles. RPBE has no dispersion term, so can put a state that dispersion binds, as it does a large adsorbed molecule, far too high.", "search": "Paths were searched with the potential PET-MAD (PET-MAD-S 1.6, learned from r²SCAN without spin), with D3(BJ) added. From 6 choices of reacting atoms it relaxed 211 poses with the bonds half made, tried to climb from 32 of them to saddles, and drove the bonds from 20 other starts, and found 48 paths, repeats included. The choices were of these sorts: at an OH bonded to one Ge, with that group's own hydrogen; at an OH bonded to one Ge, with that group's own hydrogen, from a start that also touches an OH bonded to one Ge. A second learned potential made 160 further searches for saddles and relaxed 200 poses of the adsorbed gas. The path that is given began as the second potential's proposal. 9 of the lowest paths were then tried in DFT. The record gives one that runs downhill from the gas if there is one, and otherwise the lowest, preferring those without side reactions. Each saddle has a negative curvature in DFT, and was followed down on both sides. A lower path, or another reaction altogether, may exist. Any barrier between the gas and the path's start wasn't searched for in DFT.", "clusters": "A value “on a cluster” is the slab's in HSE06-D3(BJ), plus the named method's less HSE06-D3(BJ)'s on C10H38Ge3N5O2Ta, which is cut from each structure around the reacting atoms, with H on its 6 cut bonds. A gas is its own cluster. Those runs are our DFT code's, all-electron and scalar-relativistic, with the functionals in x2c-TZVPPall with added diffuse functions, and with no counterpoise correction. Whatever the cluster leaves out, such as most of a molecule's binding by dispersion, stays the hybrid's. As a test of the cut, the change from r²SCAN+rVV10 to HSE06-D3(BJ) in the barrier differs by 0.02 eV between cluster and slab, or 23% of that value.", "zero_point_terms": "They are harmonic, from the vibrations of 20 atoms at and around the reacting bonds, with all the others held. Each is for r²SCAN+rVV10's own states, and needn't suit a method whose value is between others. None is given for a value whose free molecule isn't wholly among those atoms.", "warnings": "The optimiser's points go through the program's interface for dynamics, which can warn of a trajectory's energy whenever the search jumps to an unrelated structure. A real change of electronic state at a given structure shows against its single point, and is then listed as a doubt."}, "known_errors": ["This sort of step missed our check against measurements. Against 4 measured apparent activation energies, of silanes with silica's OH and of water with Al–CH₃, with zero-point terms added, r²SCAN+rVV10 was off by 0.27 eV on average (31% of their mean size), and too low in 2. On the same structures the error was 0.26 eV (30%) in HSE06-D3(BJ), 0.28 eV (33%) in rev-vdW-DF2, 0.48 eV (56%) in RPBE. Of 5 differences over 0.3 eV between those cases, r²SCAN+rVV10 had the right sign in 3, and was off by 0.45 eV (55%) on average. One reference was measured in supercritical CO₂, and one is our slope through two measured rates. No barrier of a metal precursor, or on a nitride, was checked. As a rough test of energies, one molecule's ligand exchanges in r²SCAN+rVV10 released this share of a whole cycle's measured heat, which includes the film's condensation: 72% for Al₂O₃.", "In 97 random steps of this kind, searched with one potential, a second search with twice the tries found a path more than 0.1 eV lower, or one with no barrier, in 16, where barriers averaged 0.9 eV. Three slower ones hadn't ended, and neither search can find a mechanism that wasn't among its routes.", "On our structures, mostly of non-metals, VASP's single points repeated 133 of r²SCAN+rVV10's barriers to 0.008 eV on average (1% of their mean size), and 159 reaction energies to 0.012 eV (1%). A finer k-mesh moved such values by under 0.01 eV on average (under 1%), and by 0.17 eV at most.", "Energies are electronic ones, extrapolated to no smearing, with no zero-point, thermal or entropy terms and no spin–orbit coupling. They hold for this slab and coverage, and the slab's size wasn't varied for this case."], "reacting_bonds": {"site_and_mechanism": "at an OH bonded to one Ge, with that group's own hydrogen, from a start that also touches an OH bonded to one Ge (as the search began, since a pair that it drew together doesn't meet on the path)", "bonds_to_form": ["H76–N87", "Ta85–O75"], "bonds_to_break": ["O75–H76"], "pairs_that_the_search_drew_together": ["Ta85–O73"], "bonds_free_to_break_or_stay": ["Ta85–N87"]}, "outcome": "One saddle was found on the path. The path's largest rise is from the path's end to the products apart.", "values": [{"quantity": "barrier", "definition": "The energy of the saddle less that of the path's start.", "eV": {"r²SCAN+rVV10": 0.11, "HSE06-D3(BJ)": 0.1, "rev-vdW-DF2": 0.09, "RPBE": 0.16, "ωB97M-V on a cluster": 0.15}, "agreement": "The slab's 3 methods with dispersion span 0.02 eV, or 18% of r²SCAN+rVV10's value.", "zero_point_term_to_add_eV": {"r²SCAN+rVV10": -0.06}}, {"quantity": "saddle's energy from the gas", "definition": "The energy of the saddle less that of the reactants apart. It's negative where the saddle lies below the gas's level.", "eV": {"r²SCAN+rVV10": -0.94, "HSE06-D3(BJ)": -0.92, "rev-vdW-DF2": -0.69, "RPBE": 1.46, "ωB97M-V on a cluster": -1.0}, "agreement": "The slab's 3 methods with dispersion agree on the sign, and span 0.25 eV, or 27% of r²SCAN+rVV10's value. RPBE, without dispersion, has the opposite sign to r²SCAN+rVV10."}, {"quantity": "reverse barrier", "definition": "The energy of the saddle less that of the path's end.", "eV": {"r²SCAN+rVV10": 1.36, "HSE06-D3(BJ)": 1.38, "rev-vdW-DF2": 1.3, "RPBE": 1.24, "ωB97M-V on a cluster": 1.46}, "agreement": "The slab's 3 methods with dispersion span 0.08 eV, or 6% of r²SCAN+rVV10's value.", "zero_point_term_to_add_eV": {"r²SCAN+rVV10": -0.16}}, {"quantity": "largest rise", "definition": "Each method's own largest rise from one state to a later one, between the reactants and the products, among the states that it calculated. In r²SCAN+rVV10 it's from the path's end to the products apart.", "eV": {"r²SCAN+rVV10": 1.02, "HSE06-D3(BJ)": 0.87, "rev-vdW-DF2": 0.85, "RPBE": 1.46, "ωB97M-V on a cluster": 1.04}, "agreement": "The slab's 3 methods with dispersion span 0.17 eV, or 17% of r²SCAN+rVV10's value.", "zero_point_term_to_add_eV": {"r²SCAN+rVV10": -0.11}}, {"quantity": "adsorption energy", "definition": "The energy of the path's start less that of the reactants apart. It's negative where the gas binds, before it reacts. Only places near the reacting sites were searched.", "eV": {"r²SCAN+rVV10": -1.04, "HSE06-D3(BJ)": -1.02, "rev-vdW-DF2": -0.79, "RPBE": 1.3, "ωB97M-V on a cluster": -1.16}, "agreement": "The slab's 3 methods with dispersion agree on the sign, and span 0.25 eV, or 24% of r²SCAN+rVV10's value. RPBE, without dispersion, has the opposite sign to r²SCAN+rVV10."}, {"quantity": "reaction energy", "definition": "The energy of the products apart less that of the reactants apart. It's negative where the step releases energy. The surface after was relaxed from this path's end, and may not be in its lowest form.", "eV": {"r²SCAN+rVV10": -1.28, "HSE06-D3(BJ)": -1.44, "rev-vdW-DF2": -1.14, "RPBE": -0.24, "ωB97M-V on a cluster": -1.42}, "agreement": "The slab's 3 methods with dispersion agree on the sign, and span 0.30 eV, or 23% of r²SCAN+rVV10's value. RPBE, without dispersion, has the same sign as r²SCAN+rVV10."}, {"quantity": "reaction energy to the lowest product found", "definition": "The same equation's energy, to the lowest product of a separate search over sites and conformers, which a learned potential proposed and DFT relaxed. No path to that product was calculated. This case's series take this value. Its route or site, before it relaxed: at an OH bonded to one Ge, with that group's own hydrogen, from a start that also touches an OH bonded to one Ge. In it O73 is bonded to H74 and Ge49; O83 is bonded to Ge56 and Ta85; Ta85 is bonded to O83, N87, N123, N105 and N114.", "eV": {"r²SCAN+rVV10": -1.52, "HSE06-D3(BJ)": -1.69, "rev-vdW-DF2": -1.39, "RPBE": -0.43}, "agreement": "The slab's 3 methods with dispersion agree on the sign, and span 0.30 eV, or 20% of r²SCAN+rVV10's value. RPBE, without dispersion, has the same sign as r²SCAN+rVV10."}, {"quantity": "reaction energy before anything leaves", "definition": "The energy of the path's end less that of the reactants apart.", "eV": {"r²SCAN+rVV10": -2.3, "HSE06-D3(BJ)": -2.3, "rev-vdW-DF2": -1.99, "RPBE": 0.22, "ωB97M-V on a cluster": -2.46}, "agreement": "The slab's 3 methods with dispersion agree on the sign, and span 0.31 eV, or 13% of r²SCAN+rVV10's value. RPBE, without dispersion, has the opposite sign to r²SCAN+rVV10."}, {"quantity": "desorption energy of what leaves", "definition": "The energy of the products apart less that of the path's end. It includes the surface's relaxation afterwards, and no barrier to it was searched for.", "eV": {"r²SCAN+rVV10": 1.02, "HSE06-D3(BJ)": 0.87, "rev-vdW-DF2": 0.85, "RPBE": -0.47, "ωB97M-V on a cluster": 1.04}, "agreement": "The slab's 3 methods with dispersion agree on the sign, and span 0.17 eV, or 17% of r²SCAN+rVV10's value. RPBE, without dispersion, has the opposite sign to r²SCAN+rVV10.", "zero_point_term_to_add_eV": {"r²SCAN+rVV10": -0.11}}], "rate_constants": {"about": "log₁₀ of rates in s⁻¹ over one saddle at one site, by harmonic transition-state theory. Each takes its method's energies, and r²SCAN+rVV10's quantum vibrations of the atoms that the zero-point terms cover, with those under 50 cm⁻¹ raised to that. The spread is that of the methods with dispersion. It isn't the whole error, since tunnelling, other paths, anharmonic motion and the other atoms' entropy are left out. None is given where a barrier is too low for the theory, or from a molecule that the method binds by under 3kT. They haven't been checked against measurements, and aren't rates of growth or etching.", "tables": [{"of": "From the path's start over the saddle. The molecule can desorb instead, so this doesn't rank gases by how readily they react. Another stretch of the step rises by more than this barrier, so the whole step can be slower.", "rates": [{"celsius": 100, "log10_per_second": {"r²SCAN+rVV10": 11.8, "HSE06-D3(BJ)": 11.9, "rev-vdW-DF2": 12.0, "RPBE": null, "ωB97M-V on a cluster": 11.1}, "spread_in_decades": 0.9}, {"celsius": 200, "log10_per_second": {"r²SCAN+rVV10": 11.9, "HSE06-D3(BJ)": 12.0, "rev-vdW-DF2": 12.0, "RPBE": null, "ωB97M-V on a cluster": 11.4}, "spread_in_decades": 0.6}, {"celsius": 300, "log10_per_second": {"r²SCAN+rVV10": 12.0, "HSE06-D3(BJ)": 12.1, "rev-vdW-DF2": 12.1, "RPBE": null, "ωB97M-V on a cluster": 11.6}, "spread_in_decades": 0.5}, {"celsius": 400, "log10_per_second": {"r²SCAN+rVV10": 12.0, "HSE06-D3(BJ)": 12.1, "rev-vdW-DF2": 12.1, "RPBE": null, "ωB97M-V on a cluster": 11.7}, "spread_in_decades": 0.4}]}, {"of": "Backwards from the path's end over the saddle. The molecule can desorb instead, so this doesn't rank gases by how readily they react.", "rates": [{"celsius": 100, "log10_per_second": {"r²SCAN+rVV10": -3.7, "HSE06-D3(BJ)": -4.0, "rev-vdW-DF2": -2.8, "RPBE": null, "ωB97M-V on a cluster": -5.0}, "spread_in_decades": 2.2}, {"celsius": 200, "log10_per_second": {"r²SCAN+rVV10": -0.3, "HSE06-D3(BJ)": -0.4, "rev-vdW-DF2": 0.4, "RPBE": null, "ωB97M-V on a cluster": -1.3}, "spread_in_decades": 1.7}, {"celsius": 300, "log10_per_second": {"r²SCAN+rVV10": 2.0, "HSE06-D3(BJ)": 1.9, "rev-vdW-DF2": 2.6, "RPBE": null, "ωB97M-V on a cluster": 1.2}, "spread_in_decades": 1.4}, {"celsius": 400, "log10_per_second": {"r²SCAN+rVV10": 3.6, "HSE06-D3(BJ)": 3.5, "rev-vdW-DF2": 4.1, "RPBE": null, "ωB97M-V on a cluster": 2.9}, "spread_in_decades": 1.2}]}]}, "states": {"about": "All of these are r²SCAN+rVV10's, unless a key names another method. An atom's number is its place in the cell, and a bonded neighbour is any atom within about 1.3 times the sum of the covalent radii, which at a saddle can be a mere contact. Energies count from the surface before the step, with any arriving gas far away. An imaginary wavenumber is from DFT's curvature along a direction that the optimiser's model gave, so its size is a lower limit. Stiff vibrations are the harmonic ones above 1300 cm⁻¹, of the atoms around the reacting bonds alone. Bader's charges are left out where their basins were doubtful, and on a slab with covalent bonds between like atoms, where their signs can mislead. Löwdin's are on another scale, and are too positive by the electrons that their orbitals miss, as their mean shows. A slab's gap and edges are those of the whole thin slab at its k-points, surface states and underside included, so they aren't the material's own. Those points omit Γ, so they can overstate even the slab's gap, and serve only to compare states. Where a molecule has no bound empty level, its LUMO is a state of its box. The dipole is the whole cell's, and is positive where its positive end is on top.", "in_order": [{"state": "the surface before the step", "is": "a minimum", "lengths_Å": {"O75–H76": 0.96}, "stiff_vibrations_per_cm": [3789, 3791], "bonded_neighbours_Å": {"O73": "H74 0.96, Ge49 1.80", "O75": "H76 0.96, Ge50 1.80", "H76": "O75 0.96"}, "loewdin_charges_e": {"O73": -0.72, "O75": -0.73, "H76": 0.42, "mean of all atoms": 0.03}, "gap_eV": {"r²SCAN+rVV10": 1.4, "HSE06-D3(BJ)": 1.8}, "band_edges_from_the_vacuum_eV": {"r²SCAN+rVV10": {"highest_filled": -5.07, "lowest_empty": -3.67}, "HSE06-D3(BJ)": {"highest_filled": -5.31, "lowest_empty": -3.5}}, "dipole_e_Å": -0.13}, {"state": "the arriving gas", "is": "a molecule of TaC₁₀H₃₀N₅", "lengths_Å": {"Ta85–N87": 2.03}, "bonded_neighbours_Å": {"Ta85": "N114 1.98, N123 2.03, N87 2.03, N96 2.04, N105 2.04", "N87": "C88 1.44, C86 1.45, Ta85 2.03"}, "loewdin_charges_e": {"Ta85": 1.47, "N87": -0.41, "mean of all atoms": 0.03}, "homo_lumo_gap_eV": {"r²SCAN+rVV10": 3.62, "HSE06-D3(BJ)": 4.46}}, {"state": "the path's start", "is": "a minimum", "energy_eV": -1.04, "lengths_Å": {"H76–N87": 2.28, "Ta85–O75": 2.43, "O75–H76": 0.97, "Ta85–O73": 4.58, "Ta85–N87": 2.06}, "bonded_neighbours_Å": {"O73": "H74 0.99, Ge49 1.78", "O75": "H76 0.97, Ge50 1.84, Ta85 2.43", "H76": "O75 0.97", "Ta85": "N114 1.99, N105 2.05, N96 2.05, N87 2.06, N123 2.14, O75 2.43", "N87": "C86 1.45, C88 1.45, Ta85 2.06"}, "loewdin_charges_e": {"O73": -0.71, "O75": -0.68, "H76": 0.4, "Ta85": 1.52, "N87": -0.43, "mean of all atoms": 0.03}, "gap_eV": {"r²SCAN+rVV10": 0.94, "HSE06-D3(BJ)": 1.63}, "dipole_e_Å": 0.01}, {"state": "the saddle", "is": "a saddle", "energy_eV": -0.94, "lengths_Å": {"H76–N87": 1.49, "Ta85–O75": 2.31, "O75–H76": 1.09, "Ta85–O73": 4.51, "Ta85–N87": 2.18}, "angles_deg": {"O75–H76–N87": 141, "Ta85–N87–H76": 75, "H76–O75–Ta85": 76, "N87–Ta85–O75": 66}, "imaginary_wavenumber_per_cm": 351, "bonded_neighbours_Å": {"O73": "H74 0.99, Ge49 1.78", "O75": "H76 1.09, Ge50 1.80, Ta85 2.31", "H76": "O75 1.09", "Ta85": "N114 1.99, N105 2.04, N96 2.05, N123 2.08, N87 2.18, O75 2.31", "N87": "C86 1.46, C88 1.46, Ta85 2.18"}, "loewdin_charges_e": {"O73": -0.72, "O75": -0.72, "H76": 0.34, "Ta85": 1.55, "N87": -0.44, "mean of all atoms": 0.03}, "gap_eV": {"r²SCAN+rVV10": 1.26, "HSE06-D3(BJ)": 1.8}, "dipole_e_Å": 0.25}, {"state": "the path's end", "is": "a minimum", "energy_eV": -2.3, "lengths_Å": {"H76–N87": 1.02, "Ta85–O75": 1.97, "O75–H76": 2.59, "Ta85–O73": 4.41, "Ta85–N87": 2.42}, "bonded_neighbours_Å": {"O73": "H74 0.99, Ge49 1.78", "O75": "Ge50 1.76, Ta85 1.97", "H76": "N87 1.02", "Ta85": "O75 1.97, N105 2.05, N114 2.06, N96 2.06, N123 2.07, N87 2.42", "N87": "H76 1.02, C86 1.47, C88 1.47, Ta85 2.42"}, "loewdin_charges_e": {"O73": -0.72, "O75": -0.72, "H76": 0.31, "Ta85": 1.55, "N87": -0.34, "mean of all atoms": 0.03}, "gap_eV": {"r²SCAN+rVV10": 1.26, "HSE06-D3(BJ)": 1.79}, "dipole_e_Å": 0.21}, {"state": "the surface after the step", "is": "a minimum", "lengths_Å": {"Ta85–O75": 1.93, "Ta85–O73": 4.27}, "stiff_vibrations_per_cm": [3582], "bonded_neighbours_Å": {"O73": "H74 0.97, Ge49 1.80", "O75": "Ge50 1.76, Ta85 1.93", "Ta85": "O75 1.93, N123 2.00, N114 2.02, N105 2.04, N96 2.05"}, "loewdin_charges_e": {"O73": -0.72, "O75": -0.7, "Ta85": 1.53, "mean of all atoms": 0.03}, "gap_eV": {"r²SCAN+rVV10": 1.3, "HSE06-D3(BJ)": 1.8}, "band_edges_from_the_vacuum_eV": {"r²SCAN+rVV10": {"highest_filled": -4.55, "lowest_empty": -3.25}, "HSE06-D3(BJ)": {"highest_filled": -4.9, "lowest_empty": -3.1}}, "dipole_e_Å": 0.17}, {"state": "the leaving gas", "is": "a molecule of C₂H₇N", "lengths_Å": {"H76–N87": 1.01}, "bonded_neighbours_Å": {"H76": "N87 1.01", "N87": "H76 1.01, C86 1.45, C88 1.45"}, "loewdin_charges_e": {"H76": 0.31, "N87": -0.41, "mean of all atoms": 0.04}, "homo_lumo_gap_eV": {"r²SCAN+rVV10": 5.15, "HSE06-D3(BJ)": 5.61}}]}, "structures": {"about": "Positions in Å of the reacting groups and the atoms that hold them, with the vacuum along +z. The slab is periodic in its plane, so two bonded atoms may be printed a cell apart. The minima and saddles are r²SCAN+rVV10's.", "the path's start": "Ge49 6.17 5.06 15.27; Ge50 9.07 7.93 15.28; O73 5.51 5.33 16.90; H74 5.97 6.07 17.37; O75 8.74 8.54 16.98; H76 9.42 9.19 17.22; Ta85 8.02 8.31 19.30; C86 10.43 10.06 20.22; N87 9.98 8.94 19.42; C88 11.12 8.29 18.82; H89 9.59 10.62 20.63; H90 11.05 9.71 21.06; H91 11.05 10.76 19.64; H92 10.82 7.39 18.28; H93 11.86 8.00 19.58; H94 11.65 8.95 18.11; C95 6.19 10.76 19.57; N96 7.48 10.29 19.11; C97 8.17 11.36 18.43; H98 6.31 11.58 20.30; H99 5.62 9.97 20.05; H100 5.59 11.17 18.75; H101 9.18 11.08 18.16; H102 8.21 12.27 19.05; H103 7.64 11.64 17.51; C104 9.60 5.90 20.29; N105 8.68 6.38 19.27; C106 8.46 5.35 18.28; H107 9.81 6.68 21.02; H108 10.56 5.58 19.85; H109 9.19 5.03 20.82; H110 9.41 4.86 18.01; H111 8.03 5.78 17.37; H112 7.78 4.56 18.63; C113 7.44 9.36 22.13; N114 7.45 8.24 21.20; C115 7.08 7.03 21.92; H116 7.70 10.29 21.63; H117 8.16 9.19 22.94; H118 6.45 9.48 22.59; H119 6.06 7.11 22.32; H120 7.13 6.16 21.27; H121 7.76 6.87 22.77; C122 5.17 7.20 19.14; N123 6.25 7.69 18.27; C124 5.67 8.51 17.22; H125 5.54 6.41 19.80; H126 4.73 7.99 19.77; H127 4.35 6.77 18.55; H128 5.00 9.28 17.61; H129 6.45 9.01 16.65; H130 5.06 7.90 16.53", "the saddle": "Ge49 6.17 5.07 15.27; Ge50 9.08 7.92 15.34; O73 5.53 5.33 16.91; H74 5.98 6.07 17.37; O75 8.78 8.40 17.04; H76 9.57 8.87 17.63; Ta85 8.01 8.29 19.22; C86 10.58 10.07 19.79; N87 10.08 8.92 19.03; C88 11.19 7.98 18.86; H89 9.81 10.82 19.93; H90 10.93 9.75 20.79; H91 11.43 10.53 19.28; H92 10.86 7.11 18.30; H93 11.58 7.64 19.83; H94 12.02 8.46 18.32; C95 6.37 10.84 19.52; N96 7.58 10.28 18.95; C97 8.22 11.28 18.11; H98 6.60 11.69 20.19; H99 5.82 10.09 20.09; H100 5.70 11.23 18.74; H101 9.18 10.95 17.73; H102 8.38 12.22 18.66; H103 7.58 11.53 17.25; C104 9.44 5.84 20.47; N105 8.61 6.36 19.39; C106 8.47 5.34 18.37; H107 9.63 6.61 21.22; H108 10.41 5.48 20.09; H109 8.96 4.98 20.96; H110 9.45 4.91 18.10; H111 8.02 5.76 17.47; H112 7.83 4.51 18.71; C113 7.81 9.57 22.01; N114 7.62 8.39 21.17; C115 7.13 7.30 22.00; H116 8.18 10.40 21.42; H117 8.53 9.35 22.80; H118 6.87 9.86 22.49; H119 6.14 7.55 22.40; H120 7.04 6.38 21.42; H121 7.79 7.12 22.85; C122 5.16 7.25 19.18; N123 6.23 7.73 18.30; C124 5.66 8.52 17.22; H125 5.54 6.50 19.87; H126 4.71 8.06 19.76; H127 4.36 6.78 18.59; H128 5.02 9.32 17.60; H129 6.45 8.98 16.62; H130 5.04 7.90 16.56", "the path's end": "Ge49 6.18 5.08 15.28; Ge50 9.06 7.93 15.34; O73 5.58 5.33 16.94; H74 6.03 6.08 17.40; O75 8.67 8.36 17.00; H76 10.32 9.95 18.19; Ta85 8.11 8.38 18.89; C86 10.73 10.10 20.15; N87 10.35 9.30 18.98; C88 11.44 8.36 18.65; H89 10.03 10.92 20.28; H90 10.72 9.48 21.04; H91 11.74 10.52 20.02; H92 11.15 7.75 17.80; H93 11.63 7.71 19.50; H94 12.36 8.91 18.42; C95 6.49 10.97 19.44; N96 7.61 10.37 18.75; C97 8.27 11.36 17.93; H98 6.80 11.81 20.09; H99 5.97 10.24 20.07; H100 5.76 11.38 18.73; H101 8.91 10.90 17.17; H102 8.88 12.07 18.51; H103 7.53 11.97 17.39; C104 9.76 6.05 20.31; N105 8.89 6.51 19.24; C106 8.66 5.43 18.32; H107 9.97 6.86 21.01; H108 10.71 5.68 19.91; H109 9.31 5.22 20.87; H110 9.59 4.91 18.06; H111 8.21 5.79 17.39; H112 7.97 4.67 18.74; C113 7.94 9.67 21.78; N114 7.84 8.50 20.92; C115 7.47 7.38 21.78; H116 8.19 10.56 21.21; H117 8.70 9.52 22.55; H118 6.99 9.86 22.31; H119 6.50 7.57 22.25; H120 7.42 6.45 21.23; H121 8.20 7.25 22.60; C122 5.24 7.27 19.29; N123 6.23 7.73 18.33; C124 5.57 8.47 17.26; H125 5.69 6.56 19.99; H126 4.82 8.10 19.88; H127 4.42 6.76 18.79; H128 4.99 9.32 17.66; H129 6.30 8.87 16.56; H130 4.87 7.82 16.72"}, "run_times": ["search for the step's paths with the learned potential PET-MAD and D3(BJ) (130 atoms): 7,506 s on 16 vCPUs (AMD EPYC).", "first guesses at the step's saddles with the learned potential PET-MAD and D3(BJ) (130 atoms): 677 s on 16 vCPUs (AMD EPYC).", "searches for saddles and their ends with a learned potential, and not DFT, 3 runs (130 atoms): 23 to 206 s each on one shared H100.", "turning groups about their bonds, with no energies: 4 s on 4 vCPUs (Intel Xeon).", "relaxations with a learned potential, and not DFT, 2 runs (120 to 130 atoms): 30 to 37 s each on one shared H100.", "checks of the proposed structures with the learned potential PET-MAD and D3(BJ), 2 runs (130 atoms): 77 to 485 s each on 8 vCPUs (AMD EPYC, Intel Xeon).", "r²SCAN+rVV10 relaxation in our DFT code, with the learned potential PET-MAD choosing the steps, 11 runs (84 to 130 atoms): 74 to 481 s each on 16 vCPUs (AMD EPYC, Intel Xeon).", "r²SCAN+rVV10 single point in our DFT code, with a search for lower electronic states, 14 runs (84 to 130 atoms): 175 to 1,020 s each on 16 vCPUs (AMD EPYC, Intel Xeon).", "r²SCAN+rVV10 relaxation of a molecule in our DFT code, with the learned potential PET-MAD choosing the steps (46 atoms): 52 s on 16 vCPUs (AMD EPYC).", "r²SCAN+rVV10 single point of a molecule in our DFT code, with a search for lower electronic states (46 atoms): 48 s on 16 vCPUs (AMD EPYC).", "r²SCAN+rVV10 search for saddles and their ends in our DFT code, with the learned potential PET-MAD choosing the steps (130 atoms): 3,513 s on 16 vCPUs (AMD EPYC).", "search for the lowest product with the learned potential PET-MAD and D3(BJ) (130 atoms): 684 s on 16 vCPUs (AMD EPYC).", "r²SCAN+rVV10 relaxation of a molecule in our DFT code, with the learned potential PET-MAD choosing the steps, 2 runs (10 atoms): 21 to 28 s each on 8 vCPUs (AMD EPYC).", "r²SCAN+rVV10 single point of a molecule in our DFT code, with a search for lower electronic states, 2 runs (10 atoms): 19 to 64 s each on 8 vCPUs (AMD EPYC, Intel Xeon).", "rev-vdW-DF2 single point in our DFT code, with a search for lower electronic states, 2 runs (84 to 120 atoms): 116 to 133 s each on 16 vCPUs (AMD EPYC).", "RPBE single point in our DFT code, with a search for lower electronic states, 2 runs (84 to 120 atoms): 112 to 116 s each on 16 vCPUs (AMD EPYC).", "HSE06-D3(BJ) single point in our DFT code, with a search for lower electronic states (120 atoms): 29 s on one H100.", "ωB97M-V single point in our DFT code, with a search for lower electronic states (120 atoms): 81 s on one H100.", "rev-vdW-DF2 single point of a molecule in our DFT code, with a search for lower electronic states (46 atoms): 31 s on 16 vCPUs (AMD EPYC).", "RPBE single point of a molecule in our DFT code, with a search for lower electronic states (46 atoms): 21 s on 16 vCPUs (AMD EPYC).", "HSE06-D3(BJ) single point of a molecule in our DFT code, with a search for lower electronic states (46 atoms): 11 s on one H200.", "rev-vdW-DF2 single point of a molecule in our DFT code, with a search for lower electronic states (10 atoms): 15 s on 8 vCPUs (AMD EPYC).", "RPBE single point of a molecule in our DFT code, with a search for lower electronic states (10 atoms): 8 s on 8 vCPUs (AMD EPYC).", "HSE06-D3(BJ) single point of a molecule in our DFT code, with a search for lower electronic states (10 atoms): 19 s on 8 vCPUs (AMD EPYC).", "HSE06-D3(BJ) single point in our DFT code, with a search for lower electronic states (84 atoms): 27 s on one H200.", "rev-vdW-DF2 single points on 4 structures in our DFT code, with a search for lower electronic states (130 atoms): 2,304 s on 16 vCPUs (Intel Xeon).", "RPBE single points on 4 structures in our DFT code, with a search for lower electronic states (130 atoms): 1,849 s on 16 vCPUs (Intel Xeon).", "HSE06-D3(BJ) single points on 4 structures in our DFT code, with a search for lower electronic states (130 atoms): 118 s on one H100.", "r²SCAN+rVV10 force constants by finite differences in our DFT code, 6 runs (46 to 130 atoms): 768 to 6,027 s each on 16 vCPUs (AMD EPYC, Intel Xeon).", "r²SCAN+rVV10 force constants by finite differences in our DFT code (10 atoms): 179 s on 8 vCPUs (AMD EPYC).", "single points of a molecule or a capped cluster in HSE06-D3(BJ), ωB97M-V, r²SCAN+rVV10, in a triple-zeta basis, in our DFT code, 3 runs (10 to 46 atoms): 3 to 133 s each on 8 vCPUs (AMD EPYC, AMD EPYC 9755).", "single points of a molecule or a capped cluster in HSE06-D3(BJ), ωB97M-V, r²SCAN+rVV10, in a triple-zeta basis, in our DFT code, 4 runs (49 to 59 atoms): 115 to 151 s each on 16 vCPUs (AMD EPYC, AMD EPYC 9755, Intel Xeon, Intel Xeon 6975P-C)."]}